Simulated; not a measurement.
{"formula": "SrRh4Sn6", "space_group": "I-42m", "property": "optical response and colour of a metal", "method": {"name": "r²SCAN", "program": "dft", "known_error": "In our tests on 21 metals, its reflectance near 633 nm missed the measured one by 4 percentage points in the median, but by 19 to 28 in copper, TiN and AuAl₂, and in an earlier test by 38 in VN."}, "notes": ["The spectrum is that of independent particles, without local fields or spin–orbit coupling. The free electrons' damping isn't calculated, but taken as 0.1 eV. The transitions between bands are smeared by 0.1 eV, and their lifetimes, which would smooth peaks and dips, are left out.", "A reflectance is a flat surface's at normal incidence, and the colour is that of its mirror reflection in daylight. They and ε are means over polarisations. The film is free-standing and has that mean ε, and the sunlight is AM1.5G. The sphere is far smaller than the wavelength, and a value for a range is a mean over photon energy.", "The lowest plasmon is taken as the first energy at which ε₁ rises through zero with an ε₂ under 2, or under 5 if that zero is sharp. The strongest peak of energy loss can lie far higher. Over 8 eV ε₁ often grazes zero, so the plasmon can be many eV wide, and another zero could have counted. Its energy hasn't been tested against measurement."], "values": {"unscreened_plasma_energy_of_free_electrons_eV": 2.87, "least_unscreened_plasma_energy_over_polarisations_eV": 1.91, "polarisation_of_plasmon_and_onset": "across c", "lowest_plasmon_eV": 14.38, "interband_onset_eV": null, "reflectance_percent": {"450 nm": 54, "550 nm": 52, "633 nm": 52, "650 nm": 51}, "permittivity_at_633_nm": {"ε1": 18, "ε2": 24}, "interband_ε2": {"0.5 eV": 21, "0.75 eV": 16, "1 eV": 15, "1.25 eV": 11, "1.5 eV": 13, "2 eV": 26, "3 eV": 17, "5 eV": 8.5}, "colour_CIELAB": {"L*": 78, "a*": 1, "b*": 0, "C*": 1}, "sunlight_absorbed_by_an_opaque_piece_percent": 51, "daylight_through_a_10_nm_film_percent": 18, "width_of_hyperbolic_range_eV": 0.0, "absorption_of_a_small_sphere_in_water_um2_per_um3": {"400 to 700 nm": 11, "700 to 1350 nm": 4.0}, "mean_interband_ε2_from_800_to_2500_nm": 15}, "structure": {"cell": {"a": 7.005, "c": 9.675}, "sites": [["Sr", "2a", 0, 0, 0], ["Rh", "8i", 0.1766, 0.1766, 0.4181], ["Sn", "4c", 0, 0.5, 0], ["Sn", "8i", 0.1726, 0.1726, 0.6993]], "relaxed_in": "r²SCAN", "starting_structure": "a calculated one from the Open Quantum Materials Database"}, "ground_state": {"method": "r²SCAN", "program": "dft", "energy_above_hull_meV_per_atom": 0, "magnetic_order": "none"}, "notes_on_the_results": {"notes": ["The free electrons' plasma energy is 2.87 eV (3.2 across c and 1.9 along c). The plasmon is given for light polarised across c, where the crystal conducts best. That polarisation's ε₁ first rises through zero at 0.76 eV, but with an ε₂ of 18 that is too damped to count as a plasmon. The lowest zero that is sharp, or has little loss, is the plasmon at 14.38 eV.", "Up to 8 eV, the mean ε₂ of the transitions between bands has local peaks of 24 at 0.4 eV and 26 at 2.1 eV. For light polarised across c, the ε₂ of the transitions between bands is already over 1 at 0.3 eV, the lowest energy that is looked at, so no onset is given. A clear window, in which it stays under 1 just above the plasmon, is looked for only where the plasmon lies under 5 eV.", "The absorption of a small sphere of it in water has no strong, clear peak between 0.5 and 5 eV, but rises to 59 μm² per μm³ by 5 eV. The sphere's plasmon needs ε₁ near −3.5 and a small ε₂.", "From 2.71 eV to 3.67 eV, ε₁ is negative for one polarisation and positive for another, and that is the widest of several such stretches. But to count as hyperbolic it has to be larger in size than ε₂ in both, and no such range is 0.05 eV wide. Within that stretch it comes nearest at 3.17 eV, where ε is −1.9 + 15i across c and 2.1 + 17i along c."]}, "run_times": {"this_property": ["r²SCAN single point with independent-particle optics (11 atoms, 7×7×7 k-mesh, 176 bands, k·p interpolation between the k-points): 2.5 min on 4 vCPUs (AMD EPYC)."]}}